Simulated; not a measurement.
{"formula": "BaTiO3", "space_group": "R3m", "property": "band gap under pressure", "method": {"name": "r²SCAN, from cells of slightly less and more volume with the shape and atoms relaxed, at 0 K", "program": "dft", "known_error": "In our tests of r²SCAN on nine mostly stiff crystals without moments, the gap's dE/d ln V was on average 1.0 eV from the measured one and its dE/dP 7 meV per GPa, though a soft crystal's error per GPa can be many times that."}, "notes": ["The remaining notes are on the crystal's structure and ground state.", "The gap in r²SCAN is typically 20 to 30% too narrow, by our tests."], "structure": {"cell": {"a": 5.68, "c": 6.994}, "sites": [["Ba", "3a", 0, 0, 0], ["Ti", "3a", 0, 0, 0.4866], ["O", "9b", 0.1635, 0.8365, 0.3496]], "relaxed_in": "r²SCAN", "starting_structure": "a measured one from the Crystallography Open Database"}, "values": {"gap_slope_with_pressure_meV_per_GPa": -53.5, "gap_slope_with_log_volume_eV": 6.12, "least_direct_gap_slope_with_log_volume_eV": 9.13, "hydrostatic_bulk_modulus_GPa": 114}, "measured": ["The measured bulk modulus is 124 GPa, with its pressure derivative fixed at 4, at 175 K, by neutron diffraction under pressure, on a powder (Bull et al., 2021).", "Crystals usually soften as they warm, so a modulus that is measured at room temperature tends to lie below the true one at 0 K.", "Measured: bulk modulus 124 GPa (rhombohedral perovskite, 175 K, high-pressure neutron powder diffraction)."], "ground_state": {"method": "r²SCAN", "program": "dft", "energy_above_hull_meV_per_atom": 0, "band_gap_eV": 2.87, "magnetic_order": "none"}, "notes_on_the_results": {"notes": ["With 2% less and more volume (steps of 0.02 in ln V), and the shape and atoms relaxed, the pressure changes by +2.44 and −2.13 GPa, which is a bulk modulus of 114 GPa. Each 1% of volume changes a by 0.30% and c by 0.39%.", "The r²SCAN gap changes by −127 meV when squeezed and by +118 meV when stretched, so dE/d ln V is 6.12 eV and dE/dP is −53.5 meV per GPa.", "The least direct gap changes by −185 meV when squeezed and by +181 meV when stretched, so its dE/d ln V is 9.13 eV and its dE/dP is −79.9 meV per GPa."]}, "run_times": {"this_property": ["r²SCAN relaxation in a fixed cell, 5 runs (5 atoms, 9×9×9 k-mesh): from 8 s (1 step) to 34 s (6 steps) on 4 vCPUs (AMD EPYC), summing to 92 s.", "r²SCAN single point with band energies, 3 runs (5 atoms, 128 k-points): from 3 s to 6 s (both of those: bands at 52 k-points) on 4 vCPUs (AMD EPYC), summing to 13 s.", "Together these used 7.0 vCPU-minutes."]}}